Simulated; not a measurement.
{"formula": "YTi5", "space_group": "P-62m", "property": "relaxed structure and formation energy", "method": {"name": "r²SCAN", "program": "dft", "known_error": "On alloys and other crystals with few anions or none in our tests, it missed measured formation enthalpies by 0.05 eV per atom and volumes by 1.5% on average. Its competing phases and elements may have used any of our builds. Put on one zero, their energies agreed within 0.13 meV per atom in nine of ten, but about one magnetic run in fifty ended in another state."}, "notes": ["A learned potential took the relaxation's first steps, and DFT finished it. No distortion of lower symmetry was looked for, except any that an order of spins or orbitals brings, so the crystal may be unstable against one.", "The hull is built from a list of measured and predicted phases of these elements, in the same method. Most of those were relaxed by a learned potential and then loosely by DFT, which in a few left the potential's cell as it was.", "In our tests the cohesive energies of 22 transition metals missed by 0.4 eV per atom on average, and a compound carries its elements' errors in proportion.", "The states at the Fermi level are averaged over about 0.1 eV.", "A label such as Ti1 counts that element's sites, in the structure's order.", "The formation energy is relative to hcp Y (ferromagnetic in r²SCAN, unlike the real metal; the moments lower that metal by about 40 meV per Y atom) and ω-Ti (lower in r²SCAN than its usual form).", "Our list of phases has no other structure of this formula, so none was compared.", "r²SCAN can give a metal moments that are too large, or that the real one lacks, and can choose the wrong order."], "caution": "Some of these results are doubtful; see the notes after them.", "structure": {"cell": {"a": 5.361, "c": 4.746}, "sites": [["Y", "1a", 0, 0, 0], ["Ti", "2c", "1/3", "2/3", 0], ["Ti", "3g", 0.3778, 0, 0.5]], "relaxed_in": "r²SCAN", "before_relaxation": {"source": "a calculated one from the Open Quantum Materials Database", "space_group": "P-62m", "cell": {"a": 5.332, "c": 4.705}, "sites": [["Y", "1a", 0, 0, 0], ["Ti", "2c", "1/3", "2/3", 0], ["Ti", "3g", 0.3826, 0, 0.5]]}}, "values": {"formation_energy_eV_per_atom": 0.146, "energy_above_hull_meV_per_atom": 146, "cohesive_energy_eV_per_atom": 4.44, "band_gap_eV": 0.0, "states_at_fermi_level_per_eV_per_atom": 0.9, "unenhanced_sommerfeld_coefficient_mJ_per_K2_per_mol_of_atoms": 2.11, "density_g_per_cm3": 4.61, "volume_Å3_per_atom": 19.69, "magnetic_order": "antiferromagnetic", "kind_of_order_is_decided_in_this_method": true, "net_moment_μB_per_formula_unit": 0.0, "dimensions_of_bonding": 3, "is_polar": false, "nearest_neighbours_Å": {"Ti–Ti": 2.91, "Y–Ti": 3.1}, "neighbours": {"Y": "12 Ti (6 at 3.10 and 6 at 3.12 Å) [anticuboctahedron]", "Ti1": "9 Ti (6 at 2.91 and 3 at 3.10 Å) and 3 Y at 3.10 Å [anticuboctahedron]", "Ti2": "10 Ti (8 at 2.91 and 2 at 3.51 Å) and 2 Y at 3.12 Å [anticuboctahedron]"}, "lowest_mixture_of_other_formulas": [{"formula": "Ti", "share_of_atoms": 0.833}, {"formula": "Y", "share_of_atoms": 0.167}], "energy_above_that_mixture_meV_per_atom": 146}, "notes_on_the_results": {"notes": ["In its magnetic order, a distortion strains the crystal by up to 0.3% and shifts atoms by up to 0.02 Å, which is averaged out in the structure that is given."]}, "run_times": {"relaxation_and_ground_state": ["The learned potential PET-MAD, first guess at the structure, which DFT may not use (6 atoms): 12 s on 4 vCPUs (AMD EPYC).", "r²SCAN single point, 11 runs (6 atoms): from 9 s (8×8×8 k-mesh, light settings) to 55 s (8×8×8 k-mesh, spin-polarised, light settings) on 4 vCPUs, summing to 4.7 min.", "r²SCAN single point, 4 runs (spin-polarised): from 20 s (12 atoms, 256 k-points, light settings) to 29 s (6 atoms, 768 k-points) on 16 vCPUs (AMD EPYC), summing to 96 s.", "r²SCAN relaxation, 4 runs (6 atoms, 392 k-points, spin-polarised): from 16 s (6 steps) to 51 s (9 steps) on 16 vCPUs (AMD EPYC), summing to 1.7 min.", "r²SCAN single point with band energies (6 atoms, 768 k-points, bands at 482 k-points, spin-polarised): 44 s on 16 vCPUs (AMD EPYC).", "Together these used 84 vCPU-minutes."]}}